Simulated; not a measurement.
{"formula": "LaYIr2P2O2", "space_group": "P4mm", "property": "plasma frequency and Fermi velocity", "method": {"name": "r²SCAN", "program": "The DFT code and BoltzTraP2 26.3.1", "known_error": "In our tests on 28 metals, its plasma frequencies missed the measured ones by 13% in the median and were mostly too high, most of all in the magnets Fe and FeSn, at 1.7 and 2.6 times the measured."}, "notes": ["BoltzTraP2 interpolated the bands from 385 irreducible k-points. The sums over the Fermi surface are at 300 K, without spin–orbit coupling. The plasma frequency is Drude's, unscreened. All electrons are taken to have one mean free path λ, which isn't calculated. Correlations that make electrons heavier are left out."], "values": {"plasma_frequency_eV": 3.42, "rms_fermi_velocity_1e5_m_per_s": 5.54, "resistivity_times_mean_free_path_1e-16_ohm_m2": 23.5, "lowest_plasma_frequency_eV": 0.57, "highest_plasma_frequency_eV": 4.17, "resistivity_times_mean_free_path_along_best_axis_1e-16_ohm_m2": 15.9, "resistivity_times_mean_free_path_along_worst_axis_1e-16_ohm_m2": 612}, "structure": {"cell": {"a": 3.967, "c": 8.372}, "sites": [["La", "1a", 0, 0, 0], ["Y", "1b", 0.5, 0.5, 0.2793], ["Ir", "2c", 0.5, 0, 0.6326], ["P", "1a", 0, 0, 0.4801], ["P", "1b", 0.5, 0.5, 0.7868], ["O", "2c", 0.5, 0, 0.1528]], "relaxed_in": "r²SCAN", "starting_structure": "a calculated one from the Open Quantum Materials Database"}, "ground_state": {"method": "r²SCAN", "program": "dft", "energy_above_hull_meV_per_atom": 30, "magnetic_order": "none"}, "notes_on_the_results": {"notes": ["The plasma frequency is 4.17 eV in the ab plane and 0.57 along c, with a root mean square of 3.42. On their own k-mesh, these sums have 0.24 states per eV and atom at the Fermi level.", "The resistivity times λ is 15.9 × 10⁻¹⁶ Ω m² in the ab plane and 612 along c, with a harmonic mean of 23.5."]}, "run_times": {"this_property": ["r²SCAN single point with band energies, 2 runs (8 atoms, 384 k-points): 23 s (bands at 72 k-points) and 24 s (bands at 164 k-points) on 4 vCPUs (AMD EPYC).", "r²SCAN single point with band energies, 3 runs (8 atoms, 384 k-points): from 14 s (bands at 320 k-points) to 16 s (bands at 385 k-points) on 16 vCPUs (AMD EPYC), summing to 45 s.", "BoltzTraP2, band interpolation and Boltzmann transport, 3 runs (8 atoms, 2 bands): from 3 s (72 irreducible k-points) to 4 s (385 irreducible k-points) on 4 vCPUs (Intel Xeon), summing to 10 s.", "Together these used 16 vCPU-minutes."]}}